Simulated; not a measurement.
{"formula": "Ca3AuSb2", "space_group": "Pnma", "property": "orbital make-up of the electronic states", "method": {"name": "r²SCAN+rVV10, with Löwdin's projections of the states", "program": "our DFT code", "known_error": "In our tests on 61 crystals, our DFT code and VASP agreed within 0.05 eV on a centre and 1 point on a share nine times in ten, but another choice of orbitals often changes a share by 10 to 60% of itself, and typically moves a centre by 0.1 eV, or by 0.3 for an early metal's d and 0.7 for a metal's p."}, "notes": ["Our DFT code projects the states on free atoms' orbitals, made orthogonal by Löwdin's method, and our own script averages over energy, so counts and shares are approximate.", "A shell's centre is the mean energy of the middle 80% of its filled states, over all its element's atoms, and its marks are the means around their 10% and 90% points. Its count includes its share of the bonds, so a formally empty shell has one too.", "Energies are from the Fermi level, and states are counted down to −12 eV, or −17 for Sb 5s and Sb 5p. A shell may have gaps between its marks, so its centre is a mean and needn't be a level. Weight in a distant band can pull a mark far out, and the centre too.", "Densities of states are of both spins, and are converged to about 5%, except beside narrow peaks and in dips. Those at the Fermi level are averaged over about 0.1 eV, so beside a steep edge they take in its tail.", "The rest of the states lies in shells that aren't named, such as most elements' outer s, or in no orbital, as between the atoms. Most metals' empty p shells aren't projected on, so their neighbours' counts and shares take in part of that weight.", "The empty d shell of Ca is projected on for the shares, and not for the counts.", "The d shell of Ca is wide enough to take in part of the neighbours' states, so its weight at the Fermi level can be too high.", "These states are calculated without spin–orbit coupling, which would split Au 5d and Sb 5p."], "caution": "The crystal's structure or ground state is in some doubt; see the notes after the results.", "values": {"filled_shells": {"Au 5d": {"electrons_per_atom": 9.8, "centre_eV": -5.5, "lower_mark_eV": -6.0, "upper_mark_eV": -4.3}, "Sb 5s": {"electrons_per_atom": 1.8, "centre_eV": -9.85, "lower_mark_eV": -10.6, "upper_mark_eV": -6.4}, "Sb 5p": {"electrons_per_atom": 4.7, "centre_eV": -2.78, "lower_mark_eV": -5.5, "upper_mark_eV": -1.5}}, "states_at_the_fermi_level_per_eV_per_atom": 0.29, "mean_states_per_eV_per_atom_in_ranges_from_the_fermi_level": {"−1.5 to 0 eV": 0.19, "−0.3 to 0 eV": 0.18, "0 to 0.3 eV": 0.44, "0 to 1.5 eV": 0.51}, "shares_at_the_fermi_level_percent": {"Ca 3d": 54, "Sb 5p": 16, "Au 5d": 2, "Sb 5s": 1, "the rest": 27}, "states_at_the_fermi_level_per_eV_per_atom_of_its_element": {"Ca 3d": 0.31, "Au 5d": 0.041, "Sb 5s": 0.009, "Sb 5p": 0.14}}, "structure": {"cell": {"a": 12.209, "b": 4.559, "c": 12.196}, "sites": [["Ca", "4c", 0.0558, 0.25, 0.1236], ["Ca", "4c", 0.221, 0.25, 0.7963], ["Ca", "4c", 0.374, 0.25, 0.0528], ["Au", "4c", 0.1309, 0.25, 0.3635], ["Sb", "4c", 0.3136, 0.25, 0.4983], ["Sb", "4c", 0.4905, 0.25, 0.8126]], "relaxed_in": "r²SCAN+rVV10", "starting_structure": "a calculated one from the Alexandria database"}, "ground_state": {"method": "r²SCAN+rVV10", "program": "our DFT code", "energy_above_hull_meV_per_atom": 70, "magnetic_order": "ferromagnetic", "kind_of_order_is_decided_in_this_method": false}, "notes_on_the_results": {"notes": ["Within 1.5 eV of the Fermi level the density of states, per eV and atom and averaged over about 0.1 eV, is highest (0.71) at the upper end of that range. Within 1.5 eV of the Fermi level it is lowest (0.056) at −0.85 eV.", "The remaining notes are on the crystal's structure and ground state.", "The magnetic order is undecided, since a rougher run with opposed spins, which are slight within the atomic spheres, ended near or below parallel spins and wasn't followed up. DFT often gives a metal weak moments that the real one lacks, so this one's may not be real."]}, "run_times": {"this_property": ["Our DFT code, r²SCAN+rVV10 single point with density of states, 2 runs (24 atoms, 72 k-points, 540-point k-mesh for the density of states, spin-polarised): 20 to 22 min each on 16 vCPUs (Intel Xeon).", "Of these, the runs added for the analysis of the shells (methods run: r²SCAN+rVV10) used 5.9 vCPU-hours.", "Of these, the runs added for the analysis of the Fermi level (methods run: r²SCAN+rVV10) used 5.4 vCPU-hours.", "A calculation may also rest on runs that weren't added for it."]}}